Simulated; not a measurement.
{"formula": "SrPuCl4", "space_group": "C2/c", "property": "electric field gradients and quadrupole couplings", "method": {"name": "r²SCAN+U (U = 1 eV on Pu)", "program": "dft", "known_error": "In our tests on 74 crystals, none a known magnet or with a U, 83 quadrupole couplings lay typically 10% from the measured ones, but small ones can be far off, and in four salts with nearly degenerate d orbitals Fe's Mössbauer splittings were mostly 1.6 to 3 times too large."}, "notes": ["The gradients are for atoms at rest. Vzz is the tensor's principal value of largest size. A coupling is the size of eQVzz/h, for the isotope's tabulated quadrupole moment Q (Stone, IAEA, INDC(NDS)-0833, 2021). A site's number counts its element's sites in the structure's order.", "Spin–orbit coupling is left out, which can move the gradients at and beside Pu. In our tests it moved some heavy elements' by next to nothing, and Bi's in Bi₂Se₃ by over half.", "The gradients are those of the magnetic state, whose order, uneven filling of the orbitals or slight distortion can give a site a gradient or an asymmetry that the structure's symmetry forbids. Where it makes a site's atoms differ, the largest is given. An NQR line leaves out the hyperfine field of that order, which would split it.", "The remaining notes are on the crystal's structure and ground state.", "In our tests, r²SCAN+U put plutonium's dihalides, Pu₂Cl₅ and Pu₂Br₅ 40 to 110 meV per atom below mixtures of the metal and the trihalide. That is doubtful, since a study of the phase diagram of Pu and PuCl₃ found no lower chloride (Los Alamos report LADC-5728).", "The ground state's two gaps alone don't show whether spin–orbit coupling has inverted the bands.", "With spin–orbit coupling a gap in r²SCAN+U is usually too narrow, unless the bands are inverted, so it needn't be nearer the real one than the gap without.", "r²SCAN+U can choose the wrong magnetic order, or give one to a crystal that really has none."], "caution": "The crystal's structure or ground state is in some doubt; see the notes after the results.", "values": {"sites": {"Sr": {"Vzz_1e21_V_per_m2": 2.83, "asymmetry": 0.24, "isotope": "87Sr", "quadrupole_coupling_size_MHz": 20.9, "highest_NQR_line_MHz": 3.46}, "Pu": {"Vzz_1e21_V_per_m2": null}, "Cl1": {"Vzz_1e21_V_per_m2": 2.22, "asymmetry": 0.03, "Vzz_axis": "at 56° to its shortest bond (to Pu)", "isotope": "35Cl", "quadrupole_coupling_size_MHz": 4.39, "highest_NQR_line_MHz": 2.2}, "Cl2": {"Vzz_1e21_V_per_m2": -3.7, "asymmetry": 0.62, "Vzz_axis": "at 69° to its shortest bond (to Pu)", "isotope": "35Cl", "quadrupole_coupling_size_MHz": 7.3, "highest_NQR_line_MHz": 3.88}}}, "structure": {"cell": {"a": 9.147, "b": 12.998, "c": 6.725, "beta": 124.44}, "sites": [["Sr", "4e", 0, 0.1367, 0.25], ["Pu", "4e", 0, 0.5047, 0.25], ["Cl", "8f", 0.1179, 0.3227, 0.5746], ["Cl", "8f", 0.1944, 0.057, 0.7563]], "relaxed_in": "r²SCAN+U (U = 1 eV on Pu)", "starting_structure": "a calculated one, made by putting other elements into a structure from the Materials Project or the Crystallography Open Database and relaxing it with the learned potential PET-OMat"}, "ground_state": {"method": "r²SCAN+U", "program": "dft", "energy_above_hull_meV_per_atom": 0, "magnetic_order": "ferromagnetic", "kind_of_order_is_decided_in_this_method": false}, "notes_on_the_results": {"notes": ["In 10²¹ V/m², Vzz comes out as +11.7 (asymmetry 0.76) at Pu. That isn't given as a value, since the f shell may be partly filled, and this calculation can't be relied on for which of its orbitals are filled.", "By Löwdin's projections, Cl1's p orbital along the axis of Vzz holds 1.78 electrons, and the two across it 1.83 each on average; Cl2's p orbital along the axis of Vzz holds 1.85 electrons, and the two across it 1.78 each on average. These counts move charge from anions to cations, so they compare only between sites with like neighbours, and to about 0.03 electron. In our tests an imbalance of under 0.2 electron followed the gradient poorly.", "The remaining notes are on the crystal's structure and ground state.", "The lowest calculated mixture of competing phases rests on the fitted energy of Pu, with which that metal's compounds can be off by 1 eV for each of its atoms. Alloys and other metal-rich compounds of Pu are left out in r²SCAN+U, and one of them might lower the mixture.", "The ground state's moments on plutonium are the spins alone, without the orbital moments that spin–orbit coupling brings. The real moments on plutonium, and their order, may be quite different, or they may vanish.", "The magnetic order is undecided, since the lowest states are too close to rank with confidence.", "The electrons with a U may settle in several states, and this is the lowest that a search found in this cell."]}, "run_times": {"this_property": ["r²SCAN+U single point with electric field gradients (12 atoms, 120 k-points, spin-polarised): 31 s on 16 vCPUs (Intel Xeon).", "r²SCAN+U single point (12 atoms, 120 k-points, spin-polarised): 53 s on 16 vCPUs (Intel Xeon).", "Together these used 22 vCPU-minutes."]}}